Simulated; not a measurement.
{"formula": "TbRh3C", "space_group": "Pm-3m", "property": "relaxed structure and formation energy", "method": {"name": "r²SCAN", "program": "our DFT code", "known_error": "On compounds of trivalent lanthanides with 4f in the core in our tests, it missed measured volumes by 1.5% and five formation enthalpies by 0.1 eV per atom on average. Its competing phases and elements may have used one too. Put on one zero, their energies agreed within 0.13 meV per atom in nine of ten, but about one magnetic run in fifty ended in another state."}, "notes": ["A learned potential took the relaxation's first steps, and DFT finished it. No distortion of lower symmetry was looked for, except any that an order of spins or orbitals brings, so the crystal may be unstable against one.", "The hull is built from a list of measured and predicted phases of these elements, in the same method. Most of those were relaxed by a learned potential and then loosely by DFT, which in a few left the potential's cell as it was.", "The states at the Fermi level are averaged over about 0.1 eV.", "Our list of phases has no other structure of this formula, so none was compared.", "Tb is calculated as trivalent, with its 4f electrons held in the core, so their moment and levels are left out. Its PAW file is pslibrary's, regenerated with an added f projector that was set by agreement with VASP."], "structure": {"cell": {"a": 4.151}, "sites": [["Tb", "1a", 0, 0, 0], ["Rh", "3c", 0, 0.5, 0.5], ["C", "1b", 0.5, 0.5, 0.5]], "relaxed_in": "r²SCAN", "before_relaxation": {"source": "a calculated one from the Materials Project", "space_group": "Pm-3m", "cell": {"a": 4.155}, "sites": [["Tb", "1a", 0, 0, 0], ["Rh", "3c", 0, 0.5, 0.5], ["C", "1b", 0.5, 0.5, 0.5]]}}, "values": {"formation_energy_eV_per_atom": -0.564, "energy_above_hull_meV_per_atom": 12, "band_gap_eV": 0.0, "states_at_fermi_level_per_eV_per_atom": 0.1, "unenhanced_sommerfeld_coefficient_mJ_per_K2_per_mol_of_atoms": 0.24, "density_g_per_cm3": 11.13, "volume_Å3_per_atom": 14.31, "magnetic_order_without_4f_moments": "none", "dimensions_of_bonding": 3, "is_polar": false, "nearest_neighbours_Å": {"Rh–C": 2.08, "Tb–Rh": 2.94}, "neighbours": {"Tb": "12 Rh at 2.94 Å [cuboctahedron]", "Rh": "2 C at 2.08 Å (180° apart), 4 Tb at 2.94 Å and 8 Rh at 2.94 Å", "C": "6 Rh at 2.08 Å [CRh₆ octahedron]"}, "lowest_mixture_of_other_formulas": [{"formula": "Tb2Rh6C", "space_group": "Fm-3m", "share_of_atoms": 0.9, "formation_energy_eV_per_atom": -0.641, "structure_is_from": "Alexandria"}, {"formula": "C", "share_of_atoms": 0.1}], "energy_above_that_mixture_meV_per_atom": 12}, "notes_on_the_results": {"notes": ["The formation energy is relative to hcp Tb (with weak ferromagnetic 5d moments in r²SCAN; another order or stacking of that metal may lie slightly lower), fcc Rh and graphite.", "The relaxed crystal is itself among the listed phases, one from the Materials Project, and the Materials Project or the COD lists a sample in its space group.", "Formation energies here have false steps from one lanthanide to the next. The energy above the hull mostly cancels these steps. These calculations overstate the lanthanides' contraction. In our r²SCAN tests against measured cells, insulators' volumes were typically 2% too large with Pr or Nd and 1 to 2% too small with Dy to Tm, against 0.5% too large with Y, La or Lu.", "No lower state came from starting with parallel spins.", "Its electrons could fill whole bands, but these overlap the next by at least 1.56 eV."]}, "run_times": {"relaxation_and_ground_state": ["The learned potential PET-OMat, first guess at the structure, which DFT may not use (5 atoms): 9 s on 4 vCPUs (AMD EPYC).", "Our DFT code, r²SCAN single point, 5 runs (5 atoms): from 4 s (500 k-points, light settings) to 6 s (500 k-points, spin-polarised, light settings) on 4 vCPUs (AMD EPYC), summing to 28 s.", "Our DFT code, r²SCAN relaxation (5 atoms, 500 k-points, 5 steps): 7 s on 4 vCPUs (AMD EPYC).", "Our DFT code, r²SCAN single point with band energies (5 atoms, 686 k-points, bands at 118 k-points): 6 s on 4 vCPUs (AMD EPYC).", "Together these used 3.3 vCPU-minutes."]}}